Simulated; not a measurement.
{"formula": "NaW2O2Cl6", "space_group": "Imm2", "property": "Bader charges", "method": {"name": "r²SCAN+U+rVV10 (U = 3 eV on W), with Bader's analysis of the density", "program": "our DFT code", "known_error": "In our tests on over 100 crystals, our DFT code's and VASP's mean charges of an element differed by 0.01 e in the median, and by about 0.3 e at most, in perchlorates, where our DFT code's match a calculation with all the electrons."}, "notes": ["Sites are numbered by element in the order of the structure's list, and are given only where an element's atoms differ by 0.05 e or more.", "A Bader charge is not an oxidation state: in a salt it's usually smaller, and in an alloy it also counts how the atoms share the space.", "Our own script averages the atoms' charges, and gives any maximum of the density on a bond between two like atoms of a non-metal or metalloid to those atoms.", "Electrons between the atoms, as in an electride, count as an atom's unless the density has a maximum there.", "The values leave out spin–orbit coupling.", "The remaining notes are on the crystal's structure and ground state.", "The magnetic orders were compared without spin–orbit coupling, which is strong on W, and can change which is lowest.", "r²SCAN+U+rVV10 can choose the wrong magnetic order, or give one to a crystal that really has none.", "A U can give moments to a compound with one d electron that really has none, as it does the metal SrVO₃, and VO₂, whose ions really pair.", "With a U, an order of the d orbitals can distort a crystal far more than it really does."], "caution": "The crystal's structure or ground state is in some doubt; see the notes after the results.", "values": {"mean_charges_e": {"Na": 0.9, "W": 2.45, "O": -1.11, "Cl": -0.59}, "charges_of_unlike_sites_e": {"Cl1": -0.57, "Cl2": -0.62, "Cl3": -0.6}, "mean_basin_volumes_Å3": {"Na": 10.0, "W": 11.7, "O": 13.7, "Cl": 28.6}}, "structure": {"cell": {"a": 3.762, "b": 11.815, "c": 10.472}, "sites": [["Na", "2a", 0, 0, 0], ["W", "2b", 0, 0.5, 0.1656], ["W", "2b", 0, 0.5, 0.8192], ["O", "2a", 0, 0, 0.3235], ["O", "2a", 0, 0, 0.6517], ["Cl", "4d", 0, 0.3555, 0.9915], ["Cl", "4d", 0, 0.3607, 0.6558], ["Cl", "4d", 0, 0.3625, 0.3279]], "relaxed_in": "r²SCAN+U+rVV10 (U = 3 eV on W)", "starting_structure": "a calculated one, made by putting other elements into a structure from the Materials Project or the Crystallography Open Database and relaxing it with the learned potential PET-OMat"}, "ground_state": {"method": "r²SCAN+U+rVV10", "program": "our DFT code", "energy_above_hull_meV_per_atom": 17, "magnetic_order": "ferrimagnetic", "kind_of_order_is_decided_in_this_method": false}, "notes_on_the_results": {"notes": ["The remaining notes are on the crystal's structure and ground state.", "The crystal's relaxation began in space group C2/m with 11 atoms in the primitive cell, and didn't keep that symmetry.", "The ground state's Fermi level lies about 1.0 eV above a gap of about 0.4 eV, with 1 electron between them for every 11 atoms.", "A U works against bonds between atoms of Mo or W, and favours moments in their place. In this crystal, atoms of Mo or W have moments, and their polyhedra share edges or faces. Not all such neighbours really bond. But if these do, their moments, their couplings and the gap may be false, and a form with shorter bonds may be more stable. An oxide may also seem much more stable than it is: of 36 with such moments, the U lowered the energy above the hull in 28, and by over 100 meV per atom in 11.", "The crystal comes out as a metal with its U, which suits insulators: a U favours moments, and an order of charges or orbitals that would open a gap can be missed."]}, "run_times": {"this_property": ["Our DFT code, r²SCAN+U+rVV10 single point with Bader charges (11 atoms, 375 k-points, spin-polarised): 58 s on 16 vCPUs (Intel Xeon)."]}}